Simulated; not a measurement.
{"formula": "C10H13N5OS", "space_group": "C2", "property": "spin–orbit splittings at the band edges", "method": {"name": "r²SCAN with spin–orbit coupling", "program": "dft", "known_error": "In our tests on 11 semiconductors with no atom heavier than tellurium, r²SCAN's split-off energies were typically 5% under the measured ones (in Carrier and Wei, arXiv:cond-mat/0403409), while its gaps are usually too narrow, and its spin splittings have had only one test against measurement (Sakano et al., arXiv:1205.3005)."}, "notes": ["The bands, and so the gap, were made self-consistent with spin–orbit coupling, with no atom moved.", "Coordinates of k are in the reciprocal axes of the conventional cell.", "The remaining notes are on the crystal's structure and ground state.", "In a crystal of molecules, the gap in r²SCAN+rVV10 was typically 35 to 45% narrower than by G₀W₀ in our tests."], "structure": {"cell": {"a": 11.418, "b": 5.812, "c": 16.401, "beta": 95.52}, "sites": [["C", "4c", 0.0429, 0, 0.1878], ["C", "4c", 0.0799, 0.7015, 0.7129], ["C", "4c", 0.0874, 0.782, 0.2104], ["C", "4c", 0.1058, 0.1472, 0.1417], ["C", "4c", 0.1279, 0.5184, 0.6632], ["C", "4c", 0.1244, 0.6699, 0.9592], ["C", "4c", 0.1974, 0.7196, 0.1864], ["C", "4c", 0.2148, 0.0827, 0.1176], ["C", "4c", 0.2393, 0.3669, 0.8595], ["C", "4c", 0.2478, 0.8417, 0.4123], ["H", "4c", 0.0412, 0.057, 0.7941], ["H", "4c", 0.0622, 0.8533, 0.6732], ["H", "4c", 0.0731, 0.5088, 0.2856], ["H", "4c", 0.0558, 0.6287, 0.9103], ["H", "4c", 0.0713, 0.3162, 0.125], ["H", "4c", 0.0972, 0.8165, 0.9939], ["H", "4c", 0.1064, 0.1654, 0.3442], ["H", "4c", 0.1309, 0.0748, 0.5605], ["H", "4c", 0.1488, 0.7515, 0.7607], ["H", "4c", 0.1416, 0.5222, 0.9999], ["H", "4c", 0.1554, 0.3111, 0.8781], ["H", "4c", 0.1934, 0.3035, 0.4127], ["H", "4c", 0.2324, 0.5506, 0.2027], ["O", "4c", 0.2296, 0.7411, 0.9263], ["N", "4c", 0.023, 0.6229, 0.2512], ["N", "4c", 0.0752, 0.3278, 0.6389], ["N", "4c", 0.1532, 0.221, 0.5931], ["N", "4c", 0.1905, 0.2239, 0.3569], ["N", "4c", 0.2356, 0.5338, 0.6339], ["S", "4c", 0.1291, 0.7774, 0.4608]], "relaxed_in": "r²SCAN+rVV10", "starting_structure": "a measured one from the Crystallography Open Database"}, "values": {"r²SCAN_gap_without_the_coupling_eV": 3.18, "r²SCAN_gap_with_the_coupling_eV": 3.17, "valence_top_at": "zone-boundary point k = (1, 0, −0.5)", "conduction_bottom_at": "near k = (0, 0.5, 0.5)", "valence_spin_splitting_meV": 0, "valence_spin_splitting_coefficient_α_eV_Å": "under 0.05", "conduction_spin_splitting_meV": 0}, "ground_state": {"method": "r²SCAN+rVV10", "program": "dft", "energy_above_hull_meV_per_atom": 241, "magnetic_order": "none"}, "notes_on_the_results": {"notes": ["Without the coupling, neither edge is a threefold level that lies clear of the other bands, so no split-off energy is given.", "Spins at the valence edge: the band's two branches lie within 1 meV of each other. Near the zone-boundary point k = (1, 0, −0.5) they have no splitting that is linear in k, or one with a coefficient under 0.05 eV Å.", "Spins at the conduction edge: the band's two branches lie within 1 meV of each other. The edge is a valley away from the k-points at which time reversal makes them meet, so it has no linear coefficient."]}, "run_times": {"this_property": ["r²SCAN single point, 2 runs (60 atoms): 9 s (16 k-points) and 21 s (80 k-points) on 16 vCPUs (AMD EPYC).", "r²SCAN single point with band energies, 3 runs (60 atoms, 16 k-points): from 17 s (bands at 15 k-points) to 29 s (bands at 47 k-points) on 16 vCPUs (AMD EPYC), summing to 66 s.", "r²SCAN+SOC single point with band energies (60 atoms, 16 k-points, with a search for the band edges over many further k-points): 2.0 min on 16 vCPUs (AMD EPYC).", "Together these used 58 vCPU-minutes."]}}